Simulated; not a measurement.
{"formula": "Sr4InSnN2", "space_group": "Amm2", "property": "plasma frequency and Fermi velocity", "method": {"name": "r²SCAN+rVV10", "program": "The DFT code and BoltzTraP2 26.3.1", "known_error": "In our tests on 28 metals, its plasma frequencies missed the measured ones by 13% in the median and were mostly too high, most of all in the magnets Fe and FeSn, at 1.7 and 2.6 times the measured."}, "notes": ["BoltzTraP2 interpolated the bands from 1224 irreducible k-points. The sums over the Fermi surface are at 300 K, without spin–orbit coupling. The plasma frequency is Drude's, unscreened. All electrons are taken to have one mean free path λ, which isn't calculated. Correlations that make electrons heavier are left out."], "structure": {"cell": {"a": 5.222, "b": 3.7, "c": 20.953}, "sites": [["Sr", "2a", 0, 0, 0], ["Sr", "2a", 0, 0, 0.1681], ["Sr", "2b", 0.5, 0, 0.3981], ["Sr", "2b", 0.5, 0, 0.5664], ["In", "2a", 0, 0, 0.8225], ["Sn", "2b", 0.5, 0, 0.7448], ["N", "2a", 0, 0, 0.5857], ["N", "2b", 0.5, 0, 0.9801]], "relaxed_in": "r²SCAN+rVV10", "starting_structure": "a calculated one from the Open Quantum Materials Database"}, "values": {"plasma_frequency_eV": 2.86, "rms_fermi_velocity_1e5_m_per_s": 5.61, "resistivity_times_mean_free_path_1e-16_ohm_m2": 38.6, "lowest_plasma_frequency_eV": 0.35, "highest_plasma_frequency_eV": 4.5, "resistivity_times_mean_free_path_along_best_axis_1e-16_ohm_m2": 17.5, "resistivity_times_mean_free_path_along_worst_axis_1e-16_ohm_m2": 858}, "ground_state": {"method": "r²SCAN+rVV10", "program": "dft", "energy_above_hull_meV_per_atom": 53, "magnetic_order": "none"}, "notes_on_the_results": {"notes": ["The plasma frequency is 4.50 eV along b, 2.03 along a and 0.35 along c, with a root mean square of 2.86. On their own k-mesh, these sums have 0.25 states per eV and atom at the Fermi level.", "The resistivity times λ is 17.5 × 10⁻¹⁶ Ω m² along b, 51.8 along a and 858 along c, with a harmonic mean of 38.6."]}, "run_times": {"this_property": ["r²SCAN+rVV10 single point with band energies, 7 runs (8 atoms, 288 k-points): from 10 s (bands at 81 k-points) to 33 s (bands at 1,224 k-points) on 16 vCPUs (AMD EPYC), summing to 2.2 min.", "BoltzTraP2, band interpolation and Boltzmann transport, 4 runs (8 atoms, 4 bands): from 4 s (81 irreducible k-points) to 13 s (1,224 irreducible k-points) on 4 vCPUs (AMD EPYC), summing to 27 s.", "Together these used 36 vCPU-minutes."]}}